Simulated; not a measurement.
{"film": "amorphous Ga–Zn oxide (Ga:Zn = 1:2)", "defect": "an oxygen vacancy", "method": "Plane-wave PAW DFT in VASP 6.6.1, with the potentials In_d, Ga_d_GW, Zn, O and H, at 450 eV, in a periodic amorphous cell of about 72 metal atoms, made self-consistent at the one k-point (¼, ¼, ¼). Each run begins with a rough one in PBEsol, which in a charged cell gives a BRMIX warning, as it starts from neutral atoms. Every run is a single point at a structure that r²SCAN relaxed in our DFT code, in a cell that a learned potential had quenched. A defect's structure is a minimum from a search about one site. It needn't be the lowest there, nor its charge the stable one. The cell has one defect for about 100 O, and a uniform background cancels any charge. Its O are matched to the perfect film's by the least movement, which also names any vacant site, and a distance from the defect is from the nearest of that site and its H. r²SCAN and LAK are meta-GGAs, and HSE06 is a screened hybrid. A shift is a core electron's binding energy, as XPS sees it, less its element's mean in the perfect cell. An initial-state shift has no hole, and is that of the depth of r²SCAN's 1s level, for the metals too. A shift with the hole comes from the cost in total energy of taking an electron from one atom's O 1s, In 3d, Ga 2p or Zn 2p shell and out of the cell, while the valence electrons relax, without spin, and the atoms and the other core electrons are held. That cost less the 1s level's depth is set against its mean over eight O, or two atoms of that metal, drawn at random from the perfect cell, and the difference is added to the initial-state shift. A defect's cell is aligned with the perfect one on the levels of the half of the atoms that lie furthest from the defect. The atoms described are any hydroxyl's O, the nearest metal to any H on metal and, where electrons are trapped, the nearby metal or pair of metals whose spheres gain most s electrons in r²SCAN. Beside an H, those must also match the metals that hold the electrons in our DFT code. If that leaves no O or no metal, the most changed one is added, which is that within 4 Å whose 1s level the defect moves most, up or down. In, Ga and Zn count as bonded to O within 2.65, 2.35 and 2.5 Å, and to H within 2.45, 2.2 and 2.25, and H to O within 1.3.", "film's_making": "The film is modelled by 7 cubic, periodic and stoichiometric cells of 156 atoms, with no surface and no hydrogen of their own. A learned potential cooled each from a melt, at 30 K/ps from 1,900 to 700 K, at no pressure. Most compositions were cooled more slowly, but those like this one then tend to crystallise. 1 more of this film's cells was dropped for beginning to crystallise. r²SCAN relaxed the cells to zero pressure, though a cube keeps a shear stress of about 1 GPa, and aged them: it put a vacancy (neutral, and +2) or a proton at each O, or a hydride beside each metal atom, relaxed, undid that and relaxed again, and kept any form that was over 0.04 eV lower with no O–O or metal–metal bond. A wider search can still find lower ones. A sputtered or ALD film isn't made so, and its structure may differ.", "known_errors": "An initial-state shift can have the wrong sign beside a defect: in our first 450 or so defects, r²SCAN's hole added 0.4 to 1.0 eV at a hydroxyl, and took 0.3 to 1.0 eV from a metal with trapped electrons, 0.2 ± 0.1 from a hydride's metal and 0.1 ± 0.2 from an O beside a vacancy. Beside a charged defect that was alone, with no free carriers, the shifts would be roughly 0.2 eV higher for each positive charge and lower for each negative one, which can be 100% of them, and that isn't added. The few drawn atoms leave the zero of the shifts with a hole unsure by about 0.04 eV, or 8% of a shift of 0.5 eV. In five defects' cells, a cutoff of 600 eV or four k-points moved r²SCAN's shifts by at most 0.01 eV, or 2% of their mean size. Between gases, such shifts were within about 5% of those of PySCF with all electrons, though each metal had only two or three gases. No larger cell was tried, and no second code has repeated a film.", "lab_check": "Against hydroxyls' measured O 1s shifts in eight crystalline hydroxides and oxyhydroxides, r²SCAN's were 14% (0.16 eV) off on average, mostly too small, which passes our bar of 25%. LAK's and HSE06's were 12% off. In amorphous InGaZnO₄, ZnGa₂O₄ and ZnAl₂O₄, seven separations of O 1s from a metal's line, less the same in that metal's own oxide, were 92% (0.23 eV) off in r²SCAN, which misses that bar, though the sources themselves scatter by 0.1 to 0.3 eV. The shifts of metal–metal bonds in GaSe and InSe had the right sign and were 33% too small, but are too few for a test. No shift at a vacancy or a hydride was checked.", "series": "XPS shifts: oxygen vacancies in amorphous Ga–Zn oxide (Ga:Zn = 1:2)", "cell": {"name": "cell 7, site 140", "atoms_with_no_defect": "Ga24 Zn48 O84", "side_Å": 12.62, "film's_density_g/cm³": 5.14}, "charge": "+2", "metals_about_the_vacant_site_in_the_perfect_film": "GaZn2", "atoms_within_4_Å_of_the_defect_or_described_below,_by_their_numbers_in_this_cell,_xyz_in_Å": "the vacant site: 0.00 0.00 0.00; Zn 25: 1.11 -0.90 0.83; O 145: 1.82 -0.93 -0.96; Ga 9: -2.14 1.44 0.26; O 89: 0.01 -1.20 2.40; O 126: -1.74 -1.42 -1.57; O 82: -1.64 1.43 1.94; O 143: -0.05 0.55 -3.00; Zn 71: 1.87 0.50 -2.37; O 79: 1.77 2.27 1.23; Zn 24: 0.11 2.40 2.17; Ga 2: -0.62 -1.24 -3.02; O 105: -1.72 2.75 -0.85; O 115: 2.64 -0.56 2.09; O 140: 1.45 -3.03 0.64; O 113: -3.46 0.24 0.10; Zn 59: -0.23 -3.12 1.64; Zn 27: -1.52 1.85 -2.60; Ga 15: 1.57 -2.99 -1.19; O 112: 2.38 2.26 -1.68; Ga 1: -3.41 -0.65 -1.52; Zn 45: 1.31 -0.26 3.57; O 95: 0.38 -2.77 -2.62; Zn 62: 3.79 -0.64 -0.53; Zn 65: -1.62 -3.32 -1.41; Zn 28: 3.27 1.24 1.85; Ga 13: 2.16 3.33 -0.19", "atoms": [{"line": "O 1s of atom 105", "is": "the most changed O within 4 Å", "neighbours_(and_how_many_O_each_metal_has)": "Ga at 1.77 Å (3 O), Zn at 1.98 Å (4 O), Zn at 2.04 Å (4 O)", "from_the_defect_Å": 3.35, "in_the_perfect_film": "Ga at 1.85 Å (4 O), Zn at 1.93 Å (4 O), Zn at 1.94 Å (4 O)", "moved_from_there_Å": 0.32, "initial-state_shift_in_r²SCAN_eV": 0.53, "of_which_the_change_from_the_perfect_film_eV": 0.67, "shift_with_the_hole_eV": {"r²SCAN": 0.55, "LAK": 0.6, "HSE06": 0.62}}, {"line": "Ga 2p of atom 9", "is": "the most changed metal within 4 Å", "neighbours": "O at 1.76, 1.77 and 1.79 Å; nearest metal Zn at 2.84 Å", "from_the_defect_Å": 2.59, "in_the_perfect_film": "O at 1.82, 1.82, 1.85 and 1.86 Å; nearest metal Zn at 2.89 Å", "moved_from_there_Å": 0.8, "initial-state_shift_in_r²SCAN_eV": 0.7, "of_which_the_change_from_the_perfect_film_eV": 1.18, "shift_with_the_hole_eV": {"r²SCAN": 0.67, "LAK": 0.65, "HSE06": 0.77}}], "other_atoms_within_4_Å": {"columns": "the atom (and its neighbours), its distance from the defect in Å, its initial-state shift in r²SCAN, and the change in that from the perfect film, in eV", "rows": ["Zn 25 (4 O) 1.65 0.20 0.28", "O 145 (GaZn3) 2.26 -0.07 -0.24", "O 89 (Zn4, was GaZn3) 2.68 -0.73 -0.38", "O 126 (Ga2Zn) 2.74 0.17 0.21", "O 82 (GaZn2) 2.92 -0.12 0.41", "O 143 (GaZn3) 3.06 0.31 -0.08", "Zn 71 (4 O) 3.07 -0.08 0.04", "O 79 (GaZn2) 3.13 -0.31 -0.01", "Zn 24 (4 O) 3.24 -0.64 -0.23", "Ga 2 (4 O) 3.33 0.25 -0.04", "O 115 (Zn4) 3.41 -0.63 -0.20", "O 140 (GaZn3, was GaZn2) 3.42 -0.48 -0.45", "O 113 (Ga3) 3.47 0.69 0.54", "Zn 59 (4 O) 3.53 -0.48 -0.33", "Zn 27 (4 O) 3.54 0.13 0.11", "Ga 15 (5 O, was 4 O) 3.58 0.07 -0.10", "O 112 (GaZn2) 3.69 -0.39 -0.51", "Ga 1 (4 O) 3.79 0.23 0.24", "Zn 45 (4 O) 3.81 -0.37 -0.16", "O 95 (Ga2Zn2) 3.83 0.25 -0.08", "Zn 62 (4 O) 3.88 0.10 -0.18", "Zn 65 (4 O) 3.95 0.32 0.29", "Zn 28 (4 O) 3.96 -0.24 -0.05", "Ga 13 (4 O) 3.98 -0.43 -0.12"]}, "initial-state_shifts_in_r²SCAN_of_the_cell's_83_O": {"mean_change_from_the_perfect_film_of_the_12_within_4_Å_eV": -0.01, "greatest_eV": {"here": 1.18, "at_the_same_sites_in_the_perfect_film": 1.23}, "number_over_+0.8_eV": {"here": 1, "at_the_same_sites_in_the_perfect_film": 1}}, "rough_addition_to_the_shifts_beside_the_defect_if_it_were_alone,_with_no_background_or_free_carriers,_as_a_point_charge_in_the_film's_calculated_static_permittivity_eV": 0.5, "mean_seconds_for_one_hole_on_16_vCPUs,_with_the_last_two_starting_from_r²SCAN's_orbitals": {"the start in PBEsol": 244, "r²SCAN": 296, "LAK": 345, "HSE06": 2457}, "run_times": ["r²SCAN ground state, with core levels and field gradients, in VASP, 2 runs (155 to 156 atoms): 470 to 556 s each on 16 vCPUs (AMD EPYC).", "single points with a core hole in r²SCAN, then LAK, then HSE06, in VASP, 2 runs (155 atoms): 2,931 to 3,759 s each on 16 vCPUs (AMD EPYC).", "LAK ground state, with core levels and field gradients, in VASP (155 atoms): 498 s on 16 vCPUs (Intel Xeon).", "HSE06 ground state, with core levels and field gradients, in VASP (155 atoms): 2,437 s on 16 vCPUs (AMD EPYC)."]}